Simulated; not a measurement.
{"formula": "LaMnGaO5", "space_group": "Pbam", "property": "band gap", "method": {"name": "HSE06, without phonons or spin–orbit coupling", "program": "dft", "known_error": "In our tests on 44 magnetic insulators of 3d metals, HSE06 missed the measured gap, mostly an edge of absorption, by 0.7 eV on average, and was usually too wide."}, "notes": ["Whether the gap is direct is judged in the zone of the magnetic cell, which is twice as large as the crystal's primitive cell and folds its bands.", "Excitations within a partly filled d shell can absorb light far below this gap.", "The remaining notes are on the crystal's structure and ground state.", "r²SCAN+U can choose the wrong magnetic order, or give one to a crystal that really has none."], "values": {"band_gap_eV": 3.3, "gap_type": "indirect, but nearly direct", "least_direct_gap_eV": 3.32, "sizes_of_the_largest_moments_within_atomic_spheres_μB": {"Mn": 2.65}}, "structure": {"cell": {"a": 7.64, "b": 8.685, "c": 5.731}, "sites": [["La", "4g", 0.1416, 0.3288, 0], ["Mn", "4e", 0, 0, 0.2572], ["Ga", "4h", 0.1092, 0.6426, 0.5], ["O", "4f", 0, 0.5, 0.2805], ["O", "4g", 0.1503, 0.0504, 0], ["O", "4h", 0.1551, 0.065, 0.5], ["O", "8i", 0.0955, 0.7957, 0.2545]], "relaxed_in": "r²SCAN+U (U = 1.7 eV on Mn)", "starting_structure": "a guess, made by putting other elements into another crystal's structure, and relaxing or resizing it with learned potentials"}, "ground_state": {"method": "r²SCAN+U", "program": "dft", "energy_above_hull_meV_per_atom": 0, "band_gap_eV": 2.2, "magnetic_order": "antiferromagnetic"}, "run_times": {"this_property": ["HSE06 single point with band energies (64 atoms, 8 k-points, bands at 6 k-points, spin-polarised): 4.5 min on 32 vCPUs (AMD EPYC)."]}}